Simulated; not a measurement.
{"formula": "V7Os", "space_group": "I4/mmm", "property": "electric field gradients and quadrupole couplings", "method": {"name": "r²SCAN", "program": "dft", "known_error": "These runs use the DFT code's usual PAW data, as the ground state did."}, "notes": ["The gradients are for atoms at rest. Vzz is the tensor's principal value of largest size. A coupling is the size of eQVzz/h, for the isotope's tabulated quadrupole moment Q (Stone, IAEA, INDC(NDS)-0833, 2021). A site's number counts its element's sites in the structure's order.", "Spin–orbit coupling is left out, which can move the gradients at and beside Os. In our tests it moved some heavy elements' by next to nothing, and Bi's in Bi₂Se₃ by over half.", "We haven't compared a gradient at Os with measurement, so the known error doesn't cover it.", "The gradients are those of the magnetic state, whose order, uneven filling of the orbitals or slight distortion can give a site a gradient or an asymmetry that the structure's symmetry forbids. Where it makes a site's atoms differ, the largest is given. An NQR line leaves out the hyperfine field of that order, which would split it."], "caution": "Some of these results are doubtful; see the notes after them.", "structure": {"cell": {"a": 4.219, "c": 11.898}, "sites": [["V", "2a", 0, 0, 0], ["V", "4e", 0, 0, 0.2462], ["V", "8g", 0, 0.5, 0.1251], ["Os", "2b", 0, 0, 0.5]], "relaxed_in": "r²SCAN", "starting_structure": "a calculated one from the Alexandria database"}, "values": {"sites": {"V1": {"Vzz_1e21_V_per_m2": -1.65, "asymmetry": 0.0, "isotope": "51V", "quadrupole_coupling_size_MHz": 2.07, "highest_NQR_line_MHz": 0.443}, "V2": {"Vzz_1e21_V_per_m2": 1.01, "asymmetry": 0.0, "isotope": "51V", "quadrupole_coupling_size_MHz": 1.27, "highest_NQR_line_MHz": 0.272}, "V3": {"Vzz_1e21_V_per_m2": 0.52, "asymmetry": 0.9, "isotope": "51V", "quadrupole_coupling_size_MHz": 0.648, "highest_NQR_line_MHz": 0.127}, "Os": {"Vzz_1e21_V_per_m2": 1.43, "asymmetry": 0.0, "Vzz_axis": "along c", "isotope": "189Os", "quadrupole_coupling_size_MHz": 29.7, "highest_NQR_line_MHz": 14.9}}}, "ground_state": {"method": "r²SCAN", "program": "dft", "energy_above_hull_meV_per_atom": null, "magnetic_order": "antiferromagnetic", "kind_of_order_is_decided_in_this_method": false}, "notes_on_the_results": {"notes": ["At Os, a coarser mesh of k-points changes the gradient by 8%.", "By Löwdin's projections in the DFT code, Os's d orbitals hold 7.03 electrons, and dxy + dx²−y² − (dxz + dyz)/2 − dz² is +0.01, with z along the axis of Vzz. These counts move charge from anions to cations, so they compare only between sites with like neighbours, and to about 0.03 electron. A positive imbalance makes Vzz more positive, but uneven p orbitals, which aren't counted, often outweigh it.", "At V1, V2 and V3, a coarser mesh of k-points may change the gradient by up to a quarter, or by 0.04 × 10²¹ V/m² where it is small.", "Where the asymmetry is near 1, Vzz's sign and axis say little.", "The remaining notes are on the crystal's structure and ground state.", "The magnetic order is undecided, since the lowest states are too close to rank with confidence. DFT often gives a metal weak moments that the real one lacks, so this one's may not be real.", "We don't give the energy above the hull, which is in doubt."]}, "run_times": {"this_property": ["r²SCAN single point with electric field gradients (16 atoms, 968 k-points, spin-polarised): 78 s on 16 vCPUs (Intel Xeon).", "r²SCAN single point with electric field gradients on a coarser k-mesh as a check (16 atoms, 432 k-points, spin-polarised): 70 s on 4 vCPUs (Intel Xeon).", "r²SCAN single point (16 atoms, 432 k-points, spin-polarised): 54 s on 16 vCPUs (Intel Xeon).", "Together these used 40 vCPU-minutes."]}}